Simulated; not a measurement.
{"formula": "Sc3Pt2AuIn3", "space_group": "P-62m", "property": "orbital make-up of the electronic states", "method": {"name": "r²SCAN, with Löwdin's projections of the states", "program": "our DFT code", "known_error": "In our tests on 61 crystals, our DFT code and VASP agreed within 0.05 eV on a centre and 1 point on a share nine times in ten, but another choice of orbitals often changes a share by 10 to 60% of itself, and typically moves a centre by 0.1 eV, or by 0.3 for an early metal's d and 0.7 for a metal's p."}, "notes": ["Our DFT code projects the states on free atoms' orbitals, made orthogonal by Löwdin's method, and our own script averages over energy, so counts and shares are approximate.", "A shell's centre is the mean energy of the middle 80% of its filled states, over all its element's atoms, and its marks are the means around their 10% and 90% points. Its count includes its share of the bonds, so a formally empty shell has one too.", "Energies are from the Fermi level, and states are counted down to −12 eV, or −17 for Sc 3d, In 5s and In 5p. A shell may have gaps between its marks, so its centre is a mean and needn't be a level. Weight in a distant band can pull a mark far out, and the centre too.", "Densities of states are of both spins, and are converged to about 5%, except beside narrow peaks and in dips. Those at the Fermi level are averaged over about 0.1 eV, so beside a steep edge they take in its tail.", "The rest of the states lies in shells that aren't named, such as most elements' outer s, or in no orbital, as between the atoms. Most metals' empty p shells aren't projected on, so their neighbours' counts and shares take in part of that weight.", "The d shell of Sc is wide enough to take in part of the neighbours' states, so its weight in the filled states and at the Fermi level can be too high.", "These states are calculated without spin–orbit coupling, which would split Au 5d, In 5p and Pt 5d."], "values": {"filled_shells": {"Sc 3d": {"electrons_per_atom": 1.8, "centre_eV": -2.14, "lower_mark_eV": -5.4, "upper_mark_eV": -0.2}, "Pt 5d": {"electrons_per_atom": 9.0, "centre_eV": -3.42, "lower_mark_eV": -4.4, "upper_mark_eV": -2.2}, "Au 5d": {"electrons_per_atom": 9.5, "centre_eV": -5.43, "lower_mark_eV": -6.5, "upper_mark_eV": -4.2}, "In 5s": {"electrons_per_atom": 1.2, "centre_eV": -6.12, "lower_mark_eV": -8.5, "upper_mark_eV": -2.0}, "In 5p": {"electrons_per_atom": 2.5, "centre_eV": -2.94, "lower_mark_eV": -6.5, "upper_mark_eV": -0.4}}, "states_at_the_fermi_level_per_eV_per_atom": 0.39, "mean_states_per_eV_per_atom_in_ranges_from_the_fermi_level": {"−1.5 to 0 eV": 0.53, "−0.3 to 0 eV": 0.54, "0 to 0.3 eV": 0.33, "0 to 1.5 eV": 0.49}, "shares_at_the_fermi_level_percent": {"Sc 3d": 52, "In 5p": 24, "Pt 5d": 7, "In 5s": 1, "Au 5d": 1, "the rest": 15}, "states_at_the_fermi_level_per_eV_per_atom_of_its_element": {"Sc 3d": 0.6, "Pt 5d": 0.13, "Au 5d": 0.037, "In 5s": 0.012, "In 5p": 0.28}}, "structure": {"cell": {"a": 7.681, "c": 3.451}, "sites": [["Sc", "3f", 0.3973, 0, 0], ["Pt", "2d", "1/3", "2/3", 0.5], ["Au", "1a", 0, 0, 0], ["In", "3g", 0.7183, 0, 0.5]], "relaxed_in": "r²SCAN", "starting_structure": "a calculated one from the Open Quantum Materials Database"}, "ground_state": {"method": "r²SCAN", "program": "our DFT code", "energy_above_hull_meV_per_atom": 2, "magnetic_order": "none"}, "notes_on_the_results": {"notes": ["Within 1.5 eV of the Fermi level the density of states, per eV and atom and averaged over about 0.1 eV, is highest (1.09) at +1.25 eV. Within 1.5 eV of the Fermi level it is lowest (0.18) at +0.45 eV."]}, "run_times": {"this_property": ["Our DFT code, r²SCAN single point with density of states (9 atoms, 360 k-points, 1,900-point k-mesh for the density of states): 24 s on 16 vCPUs (AMD EPYC)."]}}